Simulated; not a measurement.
{"formula": "CsCdPdBr6", "space_group": "C2", "property": "effective masses", "method": {"name": "r²SCAN+rVV10 without spin–orbit coupling or phonons, as the bare bands' conductivity masses, averaged over each edge's carriers at 300 K", "program": "The DFT code and BoltzTraP2 26.3.1"}, "notes": ["A carrier's mass is the harmonic mean over directions.", "The distance to the next band is the least at one k-point, among the states within 0.1 eV of the edge.", "A density-of-states mass is that of one band with both spins which would hold as many carriers.", "The moments are held in their order, which a real crystal may have lost at 300 K. Another order, even of nearly the same energy, can halve or double a heavy mass.", "Coordinates of k are in the reciprocal axes of the conventional cell.", "The remaining notes are on the crystal's structure and ground state.", "Without a U, the gap in r²SCAN+rVV10 of a compound with moments on an open d shell can be several times too narrow.", "r²SCAN+rVV10 can choose the wrong magnetic order, or give one to a crystal that really has none."], "caution": "Some of these results are doubtful; see the notes after them.", "structure": {"cell": {"a": 7.046, "b": 11.441, "c": 8.139, "beta": 93.3}, "sites": [["Cs", "2a", 0, 0, 0], ["Cd", "2b", 0, 0.6702, 0.5], ["Pd", "2b", 0, 0.3215, 0.5], ["Br", "4c", 0.1466, 0.4768, 0.6769], ["Br", "4c", 0.171, 0.1722, 0.6757], ["Br", "4c", 0.2062, 0.8104, 0.7069]], "relaxed_in": "r²SCAN+rVV10", "starting_structure": "a calculated one from the Alexandria database"}, "values": {"electron_mass_mₑ": 4.7, "electron_masses_by_direction_mₑ": {"along b": 3.0, "at 2° from [101]": 3.8, "at 10° from [10−1]": 20}, "electron_density_of_states_mass_mₑ": 4.4, "effective_density_of_conduction_states_at_300_K_per_cm3": 2.3e+20, "conduction_bottom_at": "near k = (0, 0.61, 0.5)", "distance_to_the_next_conduction_band_of_its_spin_eV": 0.26, "distance_to_the_conduction_bottom_of_the_other_spin_eV": 0.08, "hole_mass_mₑ": 8.1, "hole_masses_by_direction_mₑ": {"at 3° from a": 3.6, "along b": 16, "at 3° from the normal to the ab plane": 38}, "hole_density_of_states_mass_mₑ": 5.4, "effective_density_of_valence_states_at_300_K_per_cm3": 3.2e+20, "valence_top_at": "Γ", "distance_to_the_next_valence_band_of_its_spin_eV": 0.73, "distance_to_the_valence_top_of_the_other_spin_eV": 0.78}, "ground_state": {"method": "r²SCAN+rVV10", "program": "dft", "energy_above_hull_meV_per_atom": 95, "magnetic_order": "ferromagnetic", "kind_of_order_is_decided_in_this_method": false}, "notes_on_the_results": {"notes": ["The gap of these bands, 0.69 eV, is well under HSE06's, 1.57, so their edges may be other states than the real ones, or have other shapes.", "The remaining notes are on the crystal's structure and ground state.", "The magnetic order is undecided, since the lowest states are too close to rank with confidence.", "The gap depends on the order: in r²SCAN+rVV10 and on the same k-points, another state, with opposed spins and no net moment, has a gap that is 0.06 eV wider."], "on_the_method": {"known_error": "We have no test on magnets or on bands as narrow as its electrons' and holes', whose masses depend strongly on the functional, and whose real carriers often hop as small polarons."}}, "run_times": {"this_property": ["r²SCAN+rVV10 single point with band energies, 5 runs (9 atoms, 128 k-points, spin-polarised): from 29 s (bands at 1 k-point) to 2.0 min (bands at 320 k-points) on 16 vCPUs (Intel Xeon), summing to 5.4 min.", "BoltzTraP2, band interpolation and Boltzmann transport (9 atoms, 4 bands, 303 irreducible k-points): 3 s on 4 vCPUs (AMD EPYC).", "Together these used 86 vCPU-minutes."]}}